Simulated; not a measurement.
{"formula": "Y4RuRh2", "space_group": "I4/mmm", "property": "electric field gradients and quadrupole couplings", "method": {"name": "r²SCAN", "program": "dft", "known_error": "In our tests on 74 crystals, 83 quadrupole couplings of various elements lay typically 10% from the measured ones, and within 25% four times in five, though small ones can be far off."}, "notes": ["The gradients are for atoms at rest. Vzz is the tensor's principal value of largest size. A coupling is the size of eQVzz/h, for the isotope's tabulated quadrupole moment Q (Stone, IAEA, INDC(NDS)-0833, 2021)."], "caution": "Some of these results are doubtful; see the notes after them.", "values": {"sites": {"Y": {"Vzz_1e21_V_per_m2": 10.1, "asymmetry": 0.18}, "Ru": {"Vzz_1e21_V_per_m2": 4.92, "asymmetry": 0.0, "Vzz_axis": "along c", "isotope": "101Ru", "quadrupole_coupling_size_MHz": 54.8, "highest_NQR_line_MHz": 16.4}, "Rh": {"Vzz_1e21_V_per_m2": -5.19, "asymmetry": 0.76}}}, "structure": {"cell": {"a": 6.786, "c": 6.85}, "sites": [["Y", "8f", 0.25, 0.25, 0.25], ["Ru", "2a", 0, 0, 0], ["Rh", "4c", 0, 0.5, 0]], "relaxed_in": "r²SCAN", "starting_structure": "a calculated one from the Alexandria database"}, "ground_state": {"method": "r²SCAN", "program": "dft", "energy_above_hull_meV_per_atom": 70, "magnetic_order": "none"}, "notes_on_the_results": {"notes": ["By Löwdin's projections, Ru's d orbitals hold 7.61 electrons, and dxy + dx²−y² − (dxz + dyz)/2 − dz² is −0.10, with z along the axis of Vzz. These counts move charge from anions to cations, so they compare only between sites with like neighbours, and to about 0.03 electron. A positive imbalance makes Vzz more positive, but uneven p orbitals, which aren't counted, often outweigh it.", "At Y and Rh, a coarser mesh of k-points may change the gradient by up to a quarter, or by 0.04 × 10²¹ V/m² where it is small."]}, "run_times": {"this_property": ["r²SCAN single point with electric field gradients (7 atoms, 14×14×14 k-mesh): 12 s on 16 vCPUs (AMD EPYC).", "r²SCAN single point with electric field gradients (7 atoms, 11×11×11 k-mesh): 21 s on 4 vCPUs (AMD EPYC).", "r²SCAN single point (7 atoms, 576 k-points): 18 s on 4 vCPUs (Intel Xeon).", "Together these used 5.8 vCPU-minutes."]}}